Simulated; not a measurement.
{"formula": "LaAgPb", "space_group": "P6_3mc", "property": "Seebeck coefficient against doping and temperature", "of": {"carriers": "electrons"}, "method": {"name": "Boltzmann equation at a constant relaxation time, on HSE06's bands with spin–orbit coupling, as our own script fitted them to its levels and r²SCAN's", "program": "The DFT code and BoltzTraP2 26.3.1", "known_error": "In our tests on five undoped semimetals at 300 K, it had the wrong sign in two, and missed the measured coefficients by 8 to 79 μV/K, while it gave another, Fe₂VAl, a false gap of about 1 eV. In later tests with the DFT code on ScAs and WSi₂, whose bands overlap by over 1 eV, it had the right signs, and missed their small coefficients by up to 7 μV/K. Our only test on a doped crystal whose bands overlap by over 0.1 eV in r²SCAN was Cu₃SbSe₄, which is really a semiconductor, and there it missed measured coefficients by up to 370 μV/K."}, "notes": ["BoltzTraP2 interpolated the bands from 676 k-points that symmetry leaves distinct, and misses further points near the edges by about 5 meV.", "Each mass is that of one parabolic band with as many electrons and the same conductivity or Seebeck coefficient. Those are of the electrons alone, and count the undoped crystal's own among them.", "The values without an axis are for grains of all orientations side by side.", "While one sign of carrier conducts, the coefficient depends on how the relaxation time changes with energy, and not on its length. The second set of values has scattering in proportion to the density of states, which in doped crystals missed measurements by more, nearly always falling short, and sometimes had the wrong sign. Among undoped semimetals it had the measured sign in CoSi, NbP, NbAs, TaAs and ScAs, but on r²SCAN's bands not in Fe₂VAl.", "Doping only moves the Fermi level in the static crystal's bands, which is crude at 10²¹ per cm³. Phonon drag and polarons are left out, and whether the crystal can be so doped or so heated isn't calculated."], "caution": "Some of these results are doubtful; see the notes after them.", "structure": {"cell": {"a": 4.905, "c": 7.951}, "sites": [["La", "2a", 0, 0, 0], ["Ag", "2b", "1/3", "2/3", 0.1978], ["Pb", "2b", "1/3", "2/3", 0.7832]], "relaxed_in": "r²SCAN", "starting_structure": "a calculated one from the Materials Project"}, "values": {"seebeck_coefficient_microvolt_per_K": null}, "ground_state": {"method": "r²SCAN", "program": "dft", "energy_above_hull_meV_per_atom": 0, "magnetic_order": "none"}, "notes_on_the_results": {"notes": ["The fit to HSE06's levels misses by more than our check allows. So the figures are only a guide, and aren't counted as this crystal's values.", "The bands are r²SCAN's, corrected by a fit to HSE06's own levels at 62 k-points. Near the edges the fit misses a point that is left out of it by about 34 meV, on average.", "The bands have an overlap of 0.73 eV, against an overlap of 0.58 eV in r²SCAN with spin–orbit coupling. A narrow gap or an overlap can change much with the method, and these results with it. HSE06 places f bands only roughly, so these results would be unreliable if the narrow f bands of La lay near a band edge, which this calculation doesn't tell.", "Within 0.3 eV of their bottom, the conduction bands have minima at a point near k = (0.49, 0.02, 0) (6 valleys, in one spin–orbit branch). Here k is in the reciprocal axes of the conventional cell. Valleys with a barrier of under 15 meV between them count as one. Where the coupling parts the spins, a valley that is named for a point may lie beside it.", "If the real crystal has a gap, even HSE06 may leave it too narrow or closed, since the structure was relaxed without one, which can move the bonds that set it.", "The undoped crystal's own electrons and holes change the coefficient by 10 μV/K or more up to 10²¹ per cm³ at 300 K, up to 10²¹ at 600 K and up to 10²¹ at 900 K, and the second set's often at heavier doping and lower temperature too. Those values hang on the overlap, and on giving electrons and holes the same relaxation time.", "The undoped values hang on the overlap, and the coefficient above all on the assumption that electrons and holes have the same relaxation time. At 300, 600 and 900 K the two sets disagree even in its sign, so the bands alone don't settle it.", "The highest power factor is sought among the dopings of 10¹⁷ to 10²¹ per cm³ that give the coefficient the carriers' own sign, and leave the Fermi level within 0.5 eV of the overlap. At 300, 600 and 900 K it is still rising at one of those limits. At 300, 600 and 900 K its coefficient is under 100 μV/K in size, so the carriers' own conduction of heat would leave a poor thermoelectric.", "The remaining notes are on the crystal's structure and ground state.", "Learned potentials relaxed some other structures of this formula and put them higher, and DFT didn't calculate them, so one may still be lower.", "Spin–orbit coupling takes the ground state's density of states at the Fermi level from 0.07 to 0.10 per eV per atom."]}, "run_times": {"this_property": ["r²SCAN+SOC single point with band energies, 11 runs (6 atoms, 486 k-points): from 16 s (bands at 8 k-points) to 41 s (bands at 125 k-points) on 16 vCPUs (AMD EPYC), summing to 5.0 min.", "Gaussian-process model of a hybrid's correction to the bands, 5 runs: 4 to 6 s each on 4 vCPUs (AMD EPYC), summing to 25 s.", "HSE06+SOC single point with band energies, 4 runs (6 atoms, 48 k-points, light settings): from 2.8 min to 3.6 min (both of those: bands at 12 k-points) on 16 vCPUs (AMD EPYC), summing to 12 min.", "BoltzTraP2, band interpolation and Boltzmann transport (6 atoms, 24 bands, 676 irreducible k-points): 39 s on 4 vCPUs (AMD EPYC).", "BoltzTraP2, band interpolation and search for valleys (6 atoms, 24 bands, 676 irreducible k-points): 25 s on 4 vCPUs (AMD EPYC).", "Together these used 4.7 vCPU-hours."]}}